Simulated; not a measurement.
{"formula": "La2Cu4AgGe3", "space_group": "P-4m2", "property": "orbital make-up of the electronic states", "method": {"name": "r²SCAN, with Löwdin's projections of the states", "program": "our DFT code", "known_error": "In our tests on 61 crystals, our DFT code and VASP agreed within 0.05 eV on a centre and 1 point on a share nine times in ten, but another choice of orbitals often changes a share by 10 to 60% of itself, and typically moves a centre by 0.1 eV, or by 0.3 for an early metal's d and 0.7 for a metal's p."}, "notes": ["Our DFT code projects the states on free atoms' orbitals, made orthogonal by Löwdin's method, and our own script averages over energy, so counts and shares are approximate.", "A shell's centre is the mean energy of the middle 80% of its filled states, over all its element's atoms, and its marks are the means around their 10% and 90% points. Its count includes its share of the bonds, so a formally empty shell has one too.", "Energies are from the Fermi level, and states are counted down to −12 eV, or −17 for La 5d, Ge 4s and Ge 4p. A shell may have gaps between its marks, so its centre is a mean and needn't be a level. Weight in a distant band can pull a mark far out, and the centre too.", "Densities of states are of both spins, and are converged to about 5%, except beside narrow peaks and in dips. Those at the Fermi level are averaged over about 0.1 eV, so beside a steep edge they take in its tail.", "The rest of the states lies in shells that aren't named, such as most elements' outer s, or in no orbital, as between the atoms. Most metals' empty p shells aren't projected on, so their neighbours' counts and shares take in part of that weight.", "The d shell of La is wide enough to take in part of the neighbours' states, so its weight in the filled states and at the Fermi level can be too high.", "The f shell of La is empty in the free atom, so its count is mixed in from other states, and its weight in the filled states and at the Fermi level depends much on the projection."], "values": {"filled_shells": {"La 5d": {"electrons_per_atom": 2.3, "centre_eV": -2.57, "lower_mark_eV": -7.5, "upper_mark_eV": -0.4}, "La 4f": {"electrons_per_atom": 0.2, "centre_eV": -1.9, "lower_mark_eV": -5.2, "upper_mark_eV": -0.2}, "Cu 3d": {"electrons_per_atom": 9.7, "centre_eV": -3.27, "lower_mark_eV": -4.2, "upper_mark_eV": -2.3}, "Ag 4d": {"electrons_per_atom": 9.8, "centre_eV": -5.43, "lower_mark_eV": -6.0, "upper_mark_eV": -3.4}, "Ge 4s": {"electrons_per_atom": 1.5, "centre_eV": -8.73, "lower_mark_eV": -9.8, "upper_mark_eV": -3.4}, "Ge 4p": {"electrons_per_atom": 3.3, "centre_eV": -2.79, "lower_mark_eV": -5.3, "upper_mark_eV": -0.7}}, "states_at_the_fermi_level_per_eV_per_atom": 0.32, "mean_states_per_eV_per_atom_in_ranges_from_the_fermi_level": {"−1.5 to 0 eV": 0.51, "−0.3 to 0 eV": 0.35, "0 to 0.3 eV": 0.42, "0 to 1.5 eV": 0.34}, "shares_at_the_fermi_level_percent": {"Ge 4p": 33, "La 5d": 32, "Cu 3d": 14, "La 4f": 5, "Ge 4s": 2, "Ag 4d": 1, "the rest": 13}, "states_at_the_fermi_level_per_eV_per_atom_of_its_element": {"La 5d": 0.52, "La 4f": 0.083, "Cu 3d": 0.11, "Ag 4d": 0.045, "Ge 4s": 0.02, "Ge 4p": 0.35}}, "structure": {"cell": {"a": 4.297, "c": 9.958}, "sites": [["La", "2g", 0, 0.5, 0.2401], ["Cu", "1a", 0, 0, 0], ["Cu", "1b", 0.5, 0.5, 0], ["Cu", "2g", 0, 0.5, 0.6315], ["Ag", "1c", 0.5, 0.5, 0.5], ["Ge", "1d", 0, 0, 0.5], ["Ge", "2g", 0, 0.5, 0.872]], "relaxed_in": "r²SCAN", "starting_structure": "a calculated one from the Alexandria database"}, "ground_state": {"method": "r²SCAN", "program": "our DFT code", "energy_above_hull_meV_per_atom": 40, "magnetic_order": "none"}, "notes_on_the_results": {"notes": ["Within 1.5 eV of the Fermi level the density of states, per eV and atom and averaged over about 0.1 eV, is highest (0.72) at −0.95 eV. Within 1.5 eV of the Fermi level it is lowest (0.20) at +1.15 eV."]}, "run_times": {"this_property": ["Our DFT code, r²SCAN single point with density of states (10 atoms, 256 k-points, 1,575-point k-mesh for the density of states): 33 s on 16 vCPUs (AMD EPYC)."]}}